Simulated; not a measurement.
{"formula": "AlOF", "space_group": "Pmmn", "property": "electric field gradients and quadrupole couplings", "method": {"name": "r²SCAN+rVV10", "program": "dft", "known_error": "In our tests on 74 crystals, 83 quadrupole couplings of various elements lay typically 10% from the measured ones, and within 25% four times in five, though small ones can be far off."}, "notes": ["The gradients are for atoms at rest. Vzz is the tensor's principal value of largest size. A coupling is the size of eQVzz/h, for the isotope's tabulated quadrupole moment Q (Stone, IAEA, INDC(NDS)-0833, 2021).", "The remaining notes are on the crystal's structure and ground state.", "The gap in r²SCAN+rVV10 is typically 20 to 30% too narrow, by our tests."], "caution": "Some of these results are doubtful; see the notes after them.", "structure": {"origin_choice": 2, "cell": {"a": 2.84, "b": 3.638, "c": 5.653}, "sites": [["Al", "2a", 0.25, 0.25, 0.1479], ["O", "2b", 0.25, 0.75, 0.0878], ["F", "2b", 0.25, 0.75, 0.6483]], "relaxed_in": "r²SCAN+rVV10", "starting_structure": "a calculated one from the Alexandria database"}, "values": {"sites": {"Al": {"Vzz_1e21_V_per_m2": -1.87, "asymmetry": 0.76, "Vzz_axis": "along b (towards a neighbouring O)", "isotope": "27Al", "quadrupole_coupling_size_MHz": 6.63, "highest_NQR_line_MHz": 1.82}, "O": {"Vzz_1e21_V_per_m2": 2.22, "asymmetry": 0.09, "isotope": "17O", "quadrupole_coupling_size_MHz": 1.37, "highest_NQR_line_MHz": 0.411}, "F": {"Vzz_1e21_V_per_m2": 7.78, "asymmetry": 0.81}}}, "ground_state": {"method": "r²SCAN+rVV10", "program": "dft", "energy_above_hull_meV_per_atom": 73, "magnetic_order": "none"}, "notes_on_the_results": {"notes": ["By Löwdin's projections, Al's p orbital along the axis of Vzz holds 0.41 electrons, and the two across it 0.37 each on average. These counts move charge from anions to cations, so they compare only between sites with like neighbours, and to about 0.03 electron. In our tests an imbalance of under 0.2 electron followed the gradient poorly.", "Where the asymmetry is near 1, Vzz's sign and axis say little.", "The remaining notes are on the crystal's structure and ground state.", "Another structure of this formula, one from the Materials Project in space group Pnma, lies 30 meV per atom below the crystal."]}, "run_times": {"this_property": ["r²SCAN+rVV10 single point with electric field gradients (6 atoms, 630 k-points): 7 s on 4 vCPUs (Intel Xeon).", "r²SCAN+rVV10 single point (6 atoms, 630 k-points): 9 s on 4 vCPUs (Intel Xeon).", "Together these used 64 vCPU-seconds."]}}